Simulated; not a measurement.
{"series": "Ions by the loss of H from GeHₙ(SiH3), in the gas", "what_changes": "the number of H ligands, n", "about": "These values are gathered from the members' own records, and the series may have further members that aren't given here. A pair of members is compared in the methods that have both. The methods disagree on it if two put it in opposite orders, each by more than any stated margin, and it's otherwise too close to tell if one is within that margin. Signs are counted likewise. A percentage is null where the mean size is within the margin. Agreement between methods doesn't show that they're right.", "quantities": [{"quantity": "the threshold at 0 K of dissociative attachment, with the electron on what is lost, in eV", "methods_and_checks": ["A threshold is the least energy that an electron has to bring for the parts at rest, with no barrier or resonance calculated, and a negative one means that the step gives out energy. Single points in PySCF, in a triple-zeta basis with diffuse functions (quadruple zeta for CCSD(T)), on ωB97X-D3(BJ) structures, with a shared spin–orbit shift and, unless the value is vertical, zero-point energy. A member may never have been made. Each ion has the lowest form that any start reached. Other isomers weren't searched for, and may lie lower. Thresholds of attachment aren't checked against measurements."], "members": [{"member": "e⁻ + GeH(SiH3) → Ge(SiH3) + H⁻", "ωB97M-V": 2.11, "PBE0-D3(BJ)": 2.2, "r²SCAN-D4": 2.14, "B2GP-PLYP-D3(BJ)": 2.3, "CCSD(T)": 2.18}, {"member": "e⁻ + GeH2(SiH3) → GeH(SiH3) + H⁻", "ωB97M-V": 1.73, "PBE0-D3(BJ)": 1.97, "r²SCAN-D4": 2.04, "B2GP-PLYP-D3(BJ)": 2.02, "CCSD(T)": 1.85}, {"member": "e⁻ + GeH3(SiH3) → GeH2(SiH3) + H⁻", "ωB97M-V": 2.68, "PBE0-D3(BJ)": 2.76, "r²SCAN-D4": 2.67, "B2GP-PLYP-D3(BJ)": 2.89, "CCSD(T)": 2.76}], "agreement": {"margin": 0.05, "all methods": {"on_each_member's_sign": {"agree": 3, "disagree": 0}, "on_each_pair's_order": {"agree": 3, "disagree": 0}}, "PBE0-D3(BJ) against ωB97M-V": {"on_each_member's_sign": {"agree": 3, "disagree": 0}, "on_each_pair's_order": {"agree": 3, "disagree": 0}, "mean_difference": 0.137, "mean_absolute_difference_as_percent_of_the_mean_size": 6.3, "mean_absolute_difference_in_changes_between_members_as_percent_of_their_mean_size": 16.8}, "r²SCAN-D4 against ωB97M-V": {"on_each_member's_sign": {"agree": 3, "disagree": 0}, "on_each_pair's_order": {"agree": 3, "disagree": 0}, "mean_difference": 0.11, "mean_absolute_difference_as_percent_of_the_mean_size": 5.4, "mean_absolute_difference_in_changes_between_members_as_percent_of_their_mean_size": 33.7}, "B2GP-PLYP-D3(BJ) against ωB97M-V": {"on_each_member's_sign": {"agree": 3, "disagree": 0}, "on_each_pair's_order": {"agree": 3, "disagree": 0}, "mean_difference": 0.23, "mean_absolute_difference_as_percent_of_the_mean_size": 10.6, "mean_absolute_difference_in_changes_between_members_as_percent_of_their_mean_size": 10.5}, "CCSD(T) against ωB97M-V": {"on_each_member's_sign": {"agree": 3, "disagree": 0}, "on_each_pair's_order": {"agree": 3, "disagree": 0}, "mean_difference": 0.09, "mean_absolute_difference_as_percent_of_the_mean_size": 4.1, "mean_absolute_difference_in_changes_between_members_as_percent_of_their_mean_size": 5.3}}}, {"quantity": "the threshold at 0 K of dissociative ionisation, in eV", "methods_and_checks": ["A threshold is the least energy that an electron has to bring for the parts at rest, with no barrier or resonance calculated, and a negative one means that the step gives out energy. Single points in PySCF, in a triple-zeta basis with diffuse functions (quadruple zeta for CCSD(T)), on ωB97X-D3(BJ) structures, with a shared spin–orbit shift and, unless the value is vertical, zero-point energy. A member may never have been made. Each ion has the lowest form that any start reached. Other isomers weren't searched for, and may lie lower. The check that follows covers only the members that are marked as within it. On 16 measured thresholds of dissociative ionisation (of halomethanes, three hydrides and three carbonyls), ωB97M-V is off by a mean of 0.25 eV (2.1%), which passes the limit of 3% that was set beforehand, as do its trends."], "members": [{"member": "e⁻ + GeH(SiH3) → Ge(SiH3)⁺ + H + 2 e⁻", "ωB97M-V": 10.32, "PBE0-D3(BJ)": 10.34, "r²SCAN-D4": 10.52, "B2GP-PLYP-D3(BJ)": 10.28, "CCSD(T)": 10.42}, {"member": "e⁻ + GeH2(SiH3) → GeH(SiH3)⁺ (rearranged) + H + 2 e⁻", "note": "GeH(SiH3)⁺ has 1 new Si–H contact at a bonding distance (1.54 Å). So this value isn't comparable with an intact ion's.", "ωB97M-V": 10.41, "PBE0-D3(BJ)": 10.51, "r²SCAN-D4": 10.69, "B2GP-PLYP-D3(BJ)": 10.47, "CCSD(T)": 10.65}, {"member": "e⁻ + GeH3(SiH3) → GeH2(SiH3)⁺ + H + 2 e⁻", "ωB97M-V": 10.85, "PBE0-D3(BJ)": 10.86, "r²SCAN-D4": 11.01, "B2GP-PLYP-D3(BJ)": 10.82, "CCSD(T)": 11.0}], "agreement": {"margin": 0.05, "all methods": {"on_each_member's_sign": {"agree": 3, "disagree": 0}, "on_each_pair's_order": {"agree": 3, "disagree": 0}}, "PBE0-D3(BJ) against ωB97M-V": {"on_each_member's_sign": {"agree": 3, "disagree": 0}, "on_each_pair's_order": {"agree": 3, "disagree": 0}, "mean_difference": 0.0433, "mean_absolute_difference_as_percent_of_the_mean_size": 0.4, "mean_absolute_difference_in_changes_between_members_as_percent_of_their_mean_size": 17.0}, "r²SCAN-D4 against ωB97M-V": {"on_each_member's_sign": {"agree": 3, "disagree": 0}, "on_each_pair's_order": {"agree": 3, "disagree": 0}, "mean_difference": 0.213, "mean_absolute_difference_as_percent_of_the_mean_size": 2.0, "mean_absolute_difference_in_changes_between_members_as_percent_of_their_mean_size": 22.6}, "B2GP-PLYP-D3(BJ) against ωB97M-V": {"on_each_member's_sign": {"agree": 3, "disagree": 0}, "on_each_pair's_order": {"agree": 3, "disagree": 0}, "mean_difference": -0.00333, "mean_absolute_difference_as_percent_of_the_mean_size": 0.4, "mean_absolute_difference_in_changes_between_members_as_percent_of_their_mean_size": 18.9}, "CCSD(T) against ωB97M-V": {"on_each_member's_sign": {"agree": 3, "disagree": 0}, "on_each_pair's_order": {"agree": 3, "disagree": 0}, "mean_difference": 0.163, "mean_absolute_difference_as_percent_of_the_mean_size": 1.6, "mean_absolute_difference_in_changes_between_members_as_percent_of_their_mean_size": 26.4}}}, {"quantity": "the threshold at 0 K of dissociative attachment, with the electron on what remains, in eV", "methods_and_checks": ["A threshold is the least energy that an electron has to bring for the parts at rest, with no barrier or resonance calculated, and a negative one means that the step gives out energy. Single points in PySCF, in a triple-zeta basis with diffuse functions (quadruple zeta for CCSD(T)), on ωB97X-D3(BJ) structures, with a shared spin–orbit shift and, unless the value is vertical, zero-point energy. A member may never have been made. Each ion has the lowest form that any start reached. Other isomers weren't searched for, and may lie lower. Thresholds of attachment aren't checked against measurements."], "members": [{"member": "e⁻ + GeH(SiH3) → Ge(SiH3)⁻ + H", "ωB97M-V": 1.31, "PBE0-D3(BJ)": 1.09, "r²SCAN-D4": 0.99, "B2GP-PLYP-D3(BJ)": 1.24, "CCSD(T)": 1.24}, {"member": "e⁻ + GeH2(SiH3) → GeH(SiH3)⁻ + H", "ωB97M-V": 0.96, "PBE0-D3(BJ)": 0.9, "r²SCAN-D4": 0.92, "B2GP-PLYP-D3(BJ)": 1.0, "CCSD(T)": 0.99}, {"member": "e⁻ + GeH3(SiH3) → GeH2(SiH3)⁻ + H", "ωB97M-V": 1.44, "PBE0-D3(BJ)": 1.4, "r²SCAN-D4": 1.4, "B2GP-PLYP-D3(BJ)": 1.51, "CCSD(T)": 1.5}], "agreement": {"margin": 0.05, "all methods": {"on_each_member's_sign": {"agree": 3, "disagree": 0}, "on_each_pair's_order": {"agree": 3, "disagree": 0}}, "PBE0-D3(BJ) against ωB97M-V": {"on_each_member's_sign": {"agree": 3, "disagree": 0}, "on_each_pair's_order": {"agree": 3, "disagree": 0}, "mean_difference": -0.107, "mean_absolute_difference_as_percent_of_the_mean_size": 8.6, "mean_absolute_difference_in_changes_between_members_as_percent_of_their_mean_size": 37.5}, "r²SCAN-D4 against ωB97M-V": {"on_each_member's_sign": {"agree": 3, "disagree": 0}, "on_each_pair's_order": {"agree": 3, "disagree": 0}, "mean_difference": -0.133, "mean_absolute_difference_as_percent_of_the_mean_size": 10.8, "mean_absolute_difference_in_changes_between_members_as_percent_of_their_mean_size": 58.3}, "B2GP-PLYP-D3(BJ) against ωB97M-V": {"on_each_member's_sign": {"agree": 3, "disagree": 0}, "on_each_pair's_order": {"agree": 3, "disagree": 0}, "mean_difference": 0.0133, "mean_absolute_difference_as_percent_of_the_mean_size": 4.9, "mean_absolute_difference_in_changes_between_members_as_percent_of_their_mean_size": 29.2}, "CCSD(T) against ωB97M-V": {"on_each_member's_sign": {"agree": 3, "disagree": 0}, "on_each_pair's_order": {"agree": 3, "disagree": 0}, "mean_difference": 0.00667, "mean_absolute_difference_as_percent_of_the_mean_size": 4.3, "mean_absolute_difference_in_changes_between_members_as_percent_of_their_mean_size": 27.1}}}]}